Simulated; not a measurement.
{"formula": "Cu2PdSiS4", "space_group": "I-42m", "property": "orbital make-up of the electronic states", "method": {"name": "r²SCAN, with Löwdin's projections of the states", "program": "our DFT code", "known_error": "In our tests on 61 crystals, our DFT code and VASP agreed within 0.05 eV on a centre and 1 point on a share nine times in ten, but another choice of orbitals often changes a share by 10 to 60% of itself, and typically moves a centre by 0.1 eV, or by 0.3 for an early metal's d and 0.7 for a metal's p."}, "notes": ["Our DFT code projects the states on free atoms' orbitals, made orthogonal by Löwdin's method, and our own script averages over energy, so counts and shares are approximate.", "A shell's centre is the mean energy of the middle 80% of its filled states, over all its element's atoms, and its marks are the means around their 10% and 90% points. Its count includes its share of the bonds, so a formally empty shell has one too.", "Energies are from the Fermi level, and states are counted down to −12 eV, or −17 for Si 3p and S 3p. A shell may have gaps between its marks, so its centre is a mean and needn't be a level. Weight in a distant band can pull a mark far out, and the centre too.", "Densities of states are of both spins, and are converged to about 5%, except beside narrow peaks and in dips. Those at the Fermi level are averaged over about 0.1 eV, so beside a steep edge they take in its tail.", "The rest of the states lies in shells that aren't named, such as most elements' outer s, or in no orbital, as between the atoms. Most metals' empty p shells aren't projected on, so their neighbours' counts and shares take in part of that weight."], "values": {"filled_shells": {"Cu 3d": {"electrons_per_atom": 9.7, "centre_eV": -2.27, "lower_mark_eV": -4.3, "upper_mark_eV": -1.0}, "Pd 4d": {"electrons_per_atom": 9.1, "centre_eV": -2.45, "lower_mark_eV": -4.9, "upper_mark_eV": -0.7}, "Si 3p": {"electrons_per_atom": 2.2, "centre_eV": null, "lower_mark_eV": null, "upper_mark_eV": -2.1}, "S 3p": {"electrons_per_atom": 4.7, "centre_eV": -4.31, "lower_mark_eV": -6.7, "upper_mark_eV": -0.9}}, "states_at_the_fermi_level_per_eV_per_atom": 0.44, "mean_states_per_eV_per_atom_in_ranges_from_the_fermi_level": {"−1.5 to 0 eV": 0.92, "−0.3 to 0 eV": 0.46, "0 to 0.3 eV": 0.57, "0 to 1.5 eV": 0.17}, "shares_at_the_fermi_level_percent": {"S 3p": 47, "Pd 4d": 27, "Cu 3d": 21, "Si 3p": 1, "the rest": 5}, "states_at_the_fermi_level_per_eV_per_atom_of_its_element": {"Cu 3d": 0.36, "Pd 4d": 0.93, "Si 3p": 0.038, "S 3p": 0.41}}, "structure": {"cell": {"a": 5.411, "c": 9.807}, "sites": [["Cu", "4d", 0, 0.5, 0.25], ["Pd", "2a", 0, 0, 0], ["Si", "2b", 0, 0, 0.5], ["S", "8i", 0.2296, 0.2296, 0.3766]], "relaxed_in": "r²SCAN", "starting_structure": "a calculated one from the Alexandria database"}, "ground_state": {"method": "r²SCAN", "program": "our DFT code", "energy_above_hull_meV_per_atom": 88, "magnetic_order": "none"}, "notes_on_the_results": {"notes": ["Part of Si 3p lies far down, among the s bands, which pull its lower mark down to −14.2 eV, and can pull its centre too, which comes out at −7.80 eV, so neither is given as a value.", "Within 1.5 eV of the Fermi level the density of states, per eV and atom and averaged over about 0.1 eV, is highest (1.62) at −1.40 eV. It stays above half of that from −1.73 to −0.43 eV, which reaches beyond those 1.5 eV. Within 1.5 eV of the Fermi level it is lowest (0.000) at the upper end of that range."]}, "run_times": {"this_property": ["Our DFT code, r²SCAN single point with density of states (8 atoms, 8×8×8 k-mesh, 14×14×14 k-mesh for the density of states): 20 s on 16 vCPUs (AMD EPYC)."]}}